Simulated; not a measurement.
{"formula": "CsNpSe2F", "space_group": "P2_1/m", "property": "magnetic ground state among collinear orders", "method": {"name": "r²SCAN+rVV10", "program": "dft", "known_error": "On compounds of Ce, Yb and the actinides in our tests, it told rightly whether a magnet has a net moment or is an antiferromagnet in 29 of 41, and gave moments to 30 of 43 that have no magnetic order."}, "notes": ["The moments are spins alone, and a site's is that within a sphere whose radius is about 0.4 of its atom's shortest bond.", "A label such as Se1 counts that element's sites, in the structure's order.", "The values with spin–orbit coupling rest on a further run, with no atom moved and the spins started along c. All the others leave it out. A small change in an actinide's spin doesn't show that the coupling matters little.", "A partly filled 5f shell has several states in r²SCAN, and a calculation can end in one that is up to 0.1 eV per atom above the lowest, with another gap and another ranking of the magnetic orders.", "The moments on neptunium are the spins alone, without the orbital moment, which opposes the spin and is usually as large or larger. The real moments on neptunium, and their order, may be quite different, or they may vanish.", "The fillings of the 5f orbitals in these states weren't compared, so some of the difference between them may not be a coupling of the spins.", "r²SCAN puts the filled 5f levels of neptunium too high and the empty ones too low, so the real gap may be much wider than r²SCAN's.", "With spin–orbit coupling a gap in r²SCAN+rVV10 is usually too narrow, so it needn't be nearer the real one than the gap without."], "caution": "Some of these results are doubtful; see the notes after them.", "values": {"magnetic_order": "antiferromagnetic", "kind_of_order_is_decided_in_this_method": false, "net_moment_μB_per_formula_unit": 0.0, "site_moments_μB": {"Np": [2.58, -2.58], "Se1": [0.06, -0.06]}, "with_spin_orbit": {"sizes_of_spin_moments_μB": {"Np": 2.42}}, "without_it_on_the_same_k_points": {"sizes_of_spin_moments_μB": {"Np": 2.58}}, "list_of_orders": [{"order": "spins opposed in none of the Np–Np pairs at 4.20 Å, all at 4.25 Å, none at 7.20 Å and half at 7.30 Å", "energy_meV_per_magnetic_atom": -156}, {"order": "spins opposed in none of the Np–Np pairs at 4.20 Å, all at 4.25 Å, all at 7.20 Å and half at 7.30 Å", "energy_meV_per_magnetic_atom": -156}, {"order": "the ground state's order (spins opposed in none of the Np–Np pairs at 4.20 Å, all at 4.25 Å, all at 7.20 Å and all at 7.30 Å)", "energy_meV_per_magnetic_atom": -156}, {"order": "spins opposed in none of the Np–Np pairs at 4.20 Å, all at 4.25 Å, none at 7.20 Å and all at 7.30 Å", "energy_meV_per_magnetic_atom": -156}, {"order": "spins opposed in all of the Np–Np pairs at 4.20 Å, half at 4.25 Å, half at 7.20 Å and half at 7.30 Å", "energy_meV_per_magnetic_atom": -153}, {"order": "parallel spins", "energy_meV_per_magnetic_atom": 0}]}, "structure": {"cell": {"a": 8.088, "b": 4.225, "c": 9.607, "beta": 105.44}, "sites": [["Cs", "2e", 0.2018, 0.25, 0.3199], ["Np", "2e", 0.3182, 0.25, 0.8355], ["Se", "2e", 0.673, 0.25, 0.3538], ["Se", "2e", 0.6846, 0.25, 0.9615], ["F", "2e", 0.0475, 0.25, 0.7769]], "relaxed_in": "r²SCAN+rVV10", "starting_structure": "a calculated one from the Alexandria database"}, "ground_state": {"method": "r²SCAN+rVV10", "program": "dft", "energy_above_hull_meV_per_atom": 12}, "notes_on_the_results": {"notes": ["By their coarse meshes of k-points, the list's energies can be several meV off.", "The magnetic order is undecided, since the lowest states are too close to rank with confidence. One of them has a net moment of 0.8 μB per formula unit, and the values are for another. Spins are parallel out to 4.23 Å, and opposed in all of the Np–Np pairs at 4.26 Å. The spins form alternating (001) layers, 3.0 to 6.2 Å apart.", "This is the lowest state found from 12 collinear starts. The list's distances and energies, per Np, are from rougher runs with fewer k-points, on the structure relaxed from parallel spins. With the two compared states relaxed and with the full k-points, this state lies 155 meV per Np below parallel spins. The list leaves out further states, from −156 up. In the list, the state at 0 is a metal."]}}